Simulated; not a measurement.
{"formula": "Ca3Hg2In", "space_group": "P4/mmm", "property": "relaxed structure and formation energy", "method": {"name": "r²SCAN", "program": "our DFT code", "known_error": "On alloys and other crystals with few anions or none in our tests, it missed measured formation enthalpies by 0.05 eV per atom and volumes by 1.5% on average. Its competing phases and elements may have used any of our builds. Put on one zero, their energies agreed within 0.13 meV per atom in nine of ten, but about one magnetic run in fifty ended in another state."}, "notes": ["A learned potential took the relaxation's first steps, and DFT finished it. No distortion of lower symmetry was looked for, except any that an order of spins or orbitals brings, so the crystal may be unstable against one.", "The values with spin–orbit coupling rest on a further run, with no atom moved. All the others leave it out. In our tests on six compounds, our DFT code and VASP differed by 0.01 eV per atom on average in the coupling's effect on the formation energy.", "The hull is built from a list of measured and predicted phases of these elements, in the same method. Most of those were relaxed by a learned potential and then loosely by DFT, which in a few left the potential's cell as it was.", "The states at the Fermi level are averaged over about 0.1 eV.", "A label such as Ca1 counts that element's sites, in the structure's order."], "caution": "Some of these results are doubtful; see the notes after them.", "structure": {"cell": {"a": 3.773, "c": 11.429}, "sites": [["Ca", "1a", 0, 0, 0], ["Ca", "2g", 0, 0, 0.3242], ["Hg", "2h", 0.5, 0.5, 0.1661], ["In", "1d", 0.5, 0.5, 0.5]], "relaxed_in": "r²SCAN", "before_relaxation": {"source": "a calculated one from the Open Quantum Materials Database", "space_group": "P4/mmm", "cell": {"a": 3.797, "c": 11.468}, "sites": [["Ca", "1a", 0, 0, 0], ["Ca", "2g", 0, 0, 0.3273], ["Hg", "2h", 0.5, 0.5, 0.1687], ["In", "1d", 0.5, 0.5, 0.5]]}}, "values": {"formation_energy_eV_per_atom": -0.6, "energy_above_hull_meV_per_atom": 0, "cohesive_energy_eV_per_atom": 2.2, "band_gap_eV": 0.0, "states_at_fermi_level_per_eV_per_atom": 0.47, "unenhanced_sommerfeld_coefficient_mJ_per_K2_per_mol_of_atoms": 1.1, "density_g_per_cm3": 6.49, "volume_Å3_per_atom": 27.11, "magnetic_order": "none", "formation_energy_with_spin_orbit_eV_per_atom": -0.639, "band_gap_with_spin_orbit_eV": 0.0, "states_at_fermi_level_with_spin_orbit_per_eV_per_atom": 0.46, "dimensions_of_bonding": 3, "is_polar": false, "nearest_neighbours_Å": {"Ca–Hg": 3.22, "Ca–In": 3.34}, "neighbours": {"Ca1": "8 Hg at 3.27 Å and 6 Ca (2 at 3.71 and 4 at 3.77 Å)", "Ca2": "4 Hg at 3.22 Å, 4 In at 3.34 Å and 5 Ca (1 at 3.71 and 4 at 3.77 Å)", "Hg": "8 Ca (4 at 3.22 and 4 at 3.27 Å) [cube]", "In": "8 Ca at 3.34 Å"}, "shortest_distances_of_other_pairs_Å": {"Hg–Hg": 3.77, "In–In": 3.77, "Hg–In": 3.82}, "lowest_mixture_of_other_formulas": [{"formula": "Ca5Hg4In", "space_group": "P4/mmm", "share_of_atoms": 0.833, "formation_energy_eV_per_atom": -0.6, "structure_is_from": "Alexandria"}, {"formula": "CaIn", "space_group": "I4/mmm", "share_of_atoms": 0.167, "formation_energy_eV_per_atom": -0.586, "structure_is_from": "the Materials Project"}], "energy_above_that_mixture_meV_per_atom": -2}, "notes_on_the_results": {"notes": ["The formation energy is relative to fcc Ca, solid Hg and tetragonal In.", "Another structure of this formula, one built by analogy with a form of Ca₃Ag₂In, in space group Cmmm, lies 1 meV per atom below the crystal, which counts as a tie, and has nearly the same volume.", "The relaxed crystal is itself among the listed phases, one from OQMD.", "No lower state came from starting with parallel or opposed spins."]}, "run_times": {"relaxation_and_ground_state": ["The learned potential PET-MAD, first guess at the structure, which DFT may not use (6 atoms): 13 s on 4 vCPUs (AMD EPYC).", "Our DFT code, r²SCAN single point, 13 runs: from 7 s (6 atoms, 196 k-points, light settings) to 20 s (12 atoms, 98 k-points, spin-polarised, light settings) on 4 vCPUs (Intel Xeon), summing to 2.9 min.", "Our DFT code, r²SCAN single point (12 atoms, 128 k-points, spin-polarised, light settings): 8 s on 16 vCPUs (Intel Xeon).", "Our DFT code, r²SCAN relaxation (6 atoms, 256 k-points, 5 steps): 15 s on 4 vCPUs (Intel Xeon).", "Our DFT code, r²SCAN relaxation (6 atoms, 588 k-points, 4 steps): 5 s on 16 vCPUs (AMD EPYC).", "Our DFT code, r²SCAN single point with band energies (6 atoms, 288 k-points, bands at 126 k-points): 26 s on 4 vCPUs (Intel Xeon).", "Our DFT code, r²SCAN single point with density of states (6 atoms, 128 k-points, 1,024-point k-mesh for the density of states): 16 s on 4 vCPUs (Intel Xeon).", "Our DFT code, r²SCAN+SOC single point with density of states (6 atoms, 128 k-points, 1,024-point k-mesh for the density of states): 20 s on 16 vCPUs (Intel Xeon).", "Together these used 25 vCPU-minutes."]}}